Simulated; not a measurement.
{"formula": "HgReO4Cl", "space_group": "C2/m", "property": "orbital make-up of the electronic states", "method": {"name": "r²SCAN+rVV10, with Löwdin's projections of the states", "program": "our DFT code", "known_error": "In our tests on 61 crystals, our DFT code and VASP agreed within 0.05 eV on a centre and 1 point on a share nine times in ten, but another choice of orbitals often changes a share by 10 to 60% of itself, and typically moves a centre by 0.1 eV, or by 0.3 for an early metal's d and 0.7 for a metal's p."}, "notes": ["Our DFT code projects the states on free atoms' orbitals, made orthogonal by Löwdin's method, and our own script averages over energy, so counts and shares are approximate.", "A shell's centre is the mean energy of the middle 80% of its filled states, over all its element's atoms, and its marks are the means around their 10% and 90% points. Its count includes its share of the bonds, so a formally empty shell has one too.", "What a shell has below the lowest energy that is counted, as in the 2s bands of N, O and F, is left out, so its count can be short.", "Energies are from the valence-band top, and states are counted down to −12 eV, or −17 for Hg 5d. A shell may have gaps between its marks, so its centre is a mean and needn't be a level. Weight in a distant band can pull a mark far out, and the centre too.", "The shares of the highest filled and the lowest empty state are means over any states that are degenerate with them. Those within 0.3 eV can differ, since a flatter band nearby can outweigh that state.", "The rest of the states lies in shells that aren't named, such as most elements' outer s, or in no orbital, as between the atoms. Most metals' empty p shells aren't projected on, so their neighbours' counts and shares take in part of that weight.", "These states are calculated without spin–orbit coupling, which would split Hg 5d and Re 5d.", "The remaining notes are on the crystal's structure and ground state.", "In a crystal of molecules, the gap in r²SCAN+rVV10 was typically 35 to 45% narrower than by G₀W₀ in our tests."], "structure": {"cell": {"a": 10.869, "b": 7.512, "c": 7.371, "beta": 119.15}, "sites": [["Hg", "4i", 0.1996, 0, 0.128], ["Re", "4i", 0.3807, 0, 0.7029], ["O", "4i", 0.3526, 0, 0.4482], ["O", "4i", 0.439, 0, 0.1325], ["O", "8j", 0.1959, 0.3137, 0.2604], ["Cl", "4i", 0.0393, 0, 0.7751]], "relaxed_in": "r²SCAN+rVV10", "starting_structure": "a calculated one from the Alexandria database"}, "values": {"filled_shells": {"Hg 5d": {"electrons_per_atom": 9.9, "centre_eV": -4.72, "lower_mark_eV": -6.0, "upper_mark_eV": -2.6}, "Re 5d": {"electrons_per_atom": 3.8, "centre_eV": -4.61, "lower_mark_eV": -5.9, "upper_mark_eV": -3.5}, "O 2p": {"electrons_per_atom": 4.7, "centre_eV": -2.53, "lower_mark_eV": -5.4, "upper_mark_eV": -0.7}, "Cl 3p": {"electrons_per_atom": 5.5, "centre_eV": -1.15, "lower_mark_eV": -3.9, "upper_mark_eV": -0.2}}, "shares_within_0.3_eV_of_the_valence_band_top_percent": {"Cl 3p": 66, "O 2p": 21, "Hg 5d": 10, "Re 5d": 1, "the rest": 3}, "shares_within_0.3_eV_of_the_conduction_band_bottom_percent": {"Re 5d": 30, "O 2p": 20, "Cl 3p": 12, "Hg 5d": 2, "the rest": 37}, "shares_of_the_highest_filled_state_percent": {"Cl 3p": 72, "O 2p": 13, "Hg 5d": 11, "the rest": 4}, "shares_of_the_lowest_empty_state_percent": {"Re 5d": 32, "O 2p": 21, "Cl 3p": 11, "Hg 5d": 1, "the rest": 35}}, "ground_state": {"method": "r²SCAN+rVV10", "program": "our DFT code", "energy_above_hull_meV_per_atom": 27, "magnetic_order": "none"}, "run_times": {"this_property": ["Our DFT code, r²SCAN+rVV10 single point with density of states (14 atoms, 100 k-points, 900-point k-mesh for the density of states): 17 s on 16 vCPUs (AMD EPYC)."]}}